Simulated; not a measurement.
{"formula": "Cs3ZnCl5", "space_group": "I4/mcm", "property": "orbital make-up of the electronic states", "method": {"name": "r²SCAN+rVV10, with Löwdin's projections of the states", "program": "our DFT code", "known_error": "In our tests on 61 crystals, our DFT code and VASP agreed within 0.05 eV on a centre and 1 point on a share nine times in ten, but another choice of orbitals often changes a share by 10 to 60% of itself, and typically moves a centre by 0.1 eV, or by 0.3 for an early metal's d and 0.7 for a metal's p."}, "notes": ["Our DFT code projects the states on free atoms' orbitals, made orthogonal by Löwdin's method, and our own script averages over energy, so counts and shares are approximate.", "A shell's centre is the mean energy of the middle 80% of its filled states, over all its element's atoms, and its marks are the means around their 10% and 90% points. Its count includes its share of the bonds, so a formally empty shell has one too.", "In our tests against measurement (in arXiv:1505.05245 and arXiv:2007.11150), r²SCAN put the d states of Zn and Cd 1.6 to 3.2 eV too high.", "Energies are from the valence-band top, and states are counted down to −17 eV. A shell may have gaps between its marks, so its centre is a mean and needn't be a level. Weight in a distant band can pull a mark far out, and the centre too.", "The shares of the highest filled and the lowest empty state are means over any states that are degenerate with them. Those within 0.3 eV can differ, since a flatter band nearby can outweigh that state.", "The empty d shell of Cs isn't projected on, so the other atoms' shares take in part of that weight.", "These states are calculated without spin–orbit coupling, which would split Cs 5p.", "The remaining notes are on the crystal's structure and ground state.", "The gap of a halide in r²SCAN+rVV10 is typically 25 to 35% too narrow, by our tests."], "caution": "Some of these results are doubtful; see the notes after them.", "values": {"filled_shells": {"Cs 5p": {"electrons_per_atom": 6.0, "centre_eV": -6.2, "lower_mark_eV": -6.4, "upper_mark_eV": -5.8}, "Zn 3d": {"electrons_per_atom": 10.0, "centre_eV": -5.12, "lower_mark_eV": -5.2, "upper_mark_eV": -3.8}, "Cl 3p": {"electrons_per_atom": 5.7, "centre_eV": -1.23, "lower_mark_eV": -3.2, "upper_mark_eV": -0.2}}, "shares_within_0.3_eV_of_the_valence_band_top_percent": {"Cl 3p": 96, "the rest": 4}, "shares_within_0.3_eV_of_the_conduction_band_bottom_percent": {"Cl 3p": 9, "the rest": 91}, "shares_of_the_highest_filled_state_percent": {"Cl 3p": 95, "the rest": 5}, "shares_of_the_lowest_empty_state_percent": {"Cl 3p": 7, "the rest": 93}}, "structure": {"cell": {"a": 9.095, "c": 14.392}, "sites": [["Cs", "4a", 0, 0, 0.25], ["Cs", "8h", 0.161, 0.661, 0], ["Zn", "4b", 0, 0.5, 0.25], ["Cl", "4c", 0, 0, 0], ["Cl", "16l", 0.1423, 0.6423, 0.342]], "relaxed_in": "r²SCAN+rVV10", "starting_structure": "a measured one from the Crystallography Open Database"}, "ground_state": {"method": "r²SCAN+rVV10", "program": "our DFT code", "energy_above_hull_meV_per_atom": 0, "magnetic_order": "none"}, "notes_on_the_results": {"notes": ["The highest energy at which Cs 5p holds most of the states is −5.94 eV, and the next band begins 0.70 eV above that.", "The rest of the states lies in shells that aren't named, such as most elements' outer s, or in no orbital, as between the atoms. At the conduction-band bottom it is so large that the named shells are a poor description. Most metals' empty p shells aren't projected on, so their neighbours' counts and shares take in part of that weight."]}, "run_times": {"this_property": ["Our DFT code, r²SCAN+rVV10 single point with density of states (18 atoms, 4×4×4 k-mesh, 8×8×8 k-mesh for the density of states): 41 s on 16 vCPUs (AMD EPYC)."]}}